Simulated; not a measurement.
{"material": "ZnO with Mg on 50% of the cation sites, as a (0001) film at -1% biaxial strain", "series": ["ZnO with n Mg on cation sites, in a cell of 48 formula units, as a film at -1% strain: the number n changes", "ZnO with 24 Mg on cation sites, in a cell of 48 formula units, as a film: the strain changes"], "method": "Plane-wave PAW DFT in our DFT code, with static nuclei, in a neutral periodic cell of 48 formula units, Zn24Mg24O48. Structures were searched with the learned potential PET-MAD, which also proposed the steps, and relaxed on r²SCAN+rVV10's forces at the k-point (¼, ¼, ¼). Values in r²SCAN, PBEsol and LDA are each relaxed again in that functional, on its own lattice, and HSE06's are single points on the r²SCAN+rVV10 structures. Energies, gaps and charges are taken on four k-points that include Γ, after a search for lower electronic states, which also tries spin in the main method, and in the others if the gap is narrow. A gap is between the last filled and the first empty level there, a defect's included. The smooth cutoff is centred at 570 eV, or 510 eV in HSE06. The film is a bulk cell with no surfaces, whose plane is held at this strain from the same composition's stress-free wurtzite phase (positive is tensile). Its height is free. The cations are in one fixed quasi-random arrangement. Coordinations are Hoppe's effective ones, with their weighted bond lengths. The dopants' and vacancies' sites aren't searched again in the reversed state, so it can differ in energy. Uniform reversal is a climbing elastic band on which the columns of atoms along c are held in step. The atoms are otherwise free. A barrier is its top over the starting state. That top wasn't tested for a second unstable direction, so a lower way may lie beside it. The polarisation is half the charge that a reversal moves along c, by Berry phases. Those phases, and the images' and the reversed state's energies, are at (¼, ¼, ¼). The steepest slope is the field along c at which the band's own path would run downhill throughout. Nothing is relaxed in a field, so it only estimates the intrinsic coercive field. Real films switch by nuclei and moving walls, at lower fields. The free path holds no atoms, and its barrier depends on the cell's size. It was searched with PET-MAD, on which its way between the saddles rests. The other methods have only the saddle that is highest in the main one.", "known_errors": ["The checks against measurements give mean differences, for r²SCAN+rVV10 unless another method is named. Our marks were set beforehand. A value's is in brackets, and changes between compositions or stresses have to be within 50% of their size, with 80% going the right way.", "The polarisation, against the remanent one of AlScN, AlBN, AlYN, AlGdN, GaScN and ZnMgO films: 7% off on 15 values (mark 10%); the changes are 37% off; 6 of 6 go the right way. This met our marks.", "The steepest slope of a uniform reversal's energy against its polarisation, in stress-free cells, against alloy films' coercive fields: 4.0 times as large on 9 values (mark 50%). This missed our marks. In clamped AlScN it's 6 times. Films switch by nuclei and moving walls.", "That slope's relative changes, against those of coercive fields: the changes are 39% off; 12 of 14 go the right way. This met our marks.", "Barriers have no measured values. Other dopants weren't checked, nor the effects of vacancies.", "VASP's r²SCAN+rVV10 differs by 1% on 6 barriers (of 228 meV per formula unit on average).", "In undoped crystals, on 24 barriers (of 409 meV per formula unit on average), the differences from the RPA are 3% for r²SCAN+rVV10, 4% for r²SCAN, 8% for PBEsol, 4% for LDA and 2% for HSE06.", "The free path is searched twice, the second time harder, and the lower sound one is kept. ", "Our DFT code warns that the Berry phases' mesh is coarse, but 2×2×4 k-points changed 7 polarisations by 0.2% at most.", "Another quasi-random arrangement of the dopants changed 12 uniform barriers by 4% on average, and 19 meV per formula unit at most."], "starting_state": {"r²SCAN+rVV10": {"a_A": 3.215, "c_A": 5.191, "c_over_a": 1.615, "mean_u": 0.3799, "least_and_most_buckling_of_a_column_A": [0.62, 0.63], "volume_per_cation_site_A3": 23.23, "by_element": {"Zn": {"coordination": 4.0, "bond_A": 1.967, "bader_charge_e": 1.27}, "Mg": {"coordination": 4.0, "bond_A": 1.956, "bader_charge_e": 1.73}, "O": {"coordination": 4.0, "bond_A": 1.961, "bader_charge_e": -1.5}}, "mean_stress_in_the_plane_GPa": -2.1}, "gap_eV": {"r²SCAN+rVV10": 2.44, "HSE06": 3.72}}, "uniform_reversal": {"by the layered hexagonal structure": {"motion": "Each buckled layer flattens, and buckles the other way.", "barrier_meV_per_formula_unit": {"r²SCAN+rVV10": 233.6, "r²SCAN": 237.9, "PBEsol": 228.5, "LDA": 240.6, "HSE06": 267.7}, "polarisation_uC_per_cm2": {"r²SCAN+rVV10": 85.3, "r²SCAN": 85.0, "PBEsol": 85.1, "LDA": 87.4}, "steepest_slope_as_a_field_there_and_back_MV_per_cm": {"r²SCAN+rVV10": [27.1, 27.3], "r²SCAN": [27.3, 27.2], "PBEsol": [25.8, 26.0], "LDA": [27.9, 27.8]}, "reversed_state's_energy_meV_per_formula_unit": {"r²SCAN+rVV10": 0.0, "r²SCAN": 0.0, "PBEsol": -0.1, "LDA": -0.1}, "r²SCAN+rVV10": {"anions'_mean_travel_against_the_cations_A": 1.247, "effective_charge_of_an_anion_over_that_travel_e": -1.98, "images": {"charge_switched_uC_per_cm2": [0.0, 5.2, 13.7, 26.2, 43.3, 63.4, 85.4, 107.4, 127.4, 144.4, 156.9, 165.3, 170.5], "energy_meV_per_formula_unit": [0.0, 10.2, 41.3, 90.6, 153.2, 209.8, 233.7, 209.6, 152.8, 90.3, 41.0, 10.0, 0.0], "largest_force_left_eV_per_A": 0.02}}, "top": {"r²SCAN+rVV10": {"a_A": 3.215, "c_A": 4.65, "c_over_a": 1.446, "mean_u": 0.5001, "least_and_most_buckling_of_a_column_A": [0.0, 0.0], "volume_per_cation_site_A3": 20.81, "by_element": {"Zn": {"coordination": 3.2, "bond_A": 1.87, "bader_charge_e": 1.29}, "Mg": {"coordination": 3.7, "bond_A": 1.896, "bader_charge_e": 1.73}, "O": {"coordination": 3.4, "bond_A": 1.883, "bader_charge_e": -1.51}}, "mean_stress_in_the_plane_GPa": -27.6}, "gap_eV": {"r²SCAN+rVV10": 2.86, "HSE06": 4.17}}}}, "lowest_free_path_found": {"search": "PET-MAD relaxed 10 paths, towards 1 reversed state. The one that was kept, by its r²SCAN+rVV10 top, began as the route by the layered hexagonal structure, taken by single columns. It has 21 high summits in PET-MAD, of which r²SCAN+rVV10 refined 1.", "barrier_meV_per_formula_unit": {"r²SCAN+rVV10": 62.0, "r²SCAN": 57.4, "PBEsol": 55.8, "LDA": 62.3, "HSE06": 53.2}, "r²SCAN+rVV10": {"barrier_eV_per_cell": 2.98, "barrier_over_the_lowest_uniform_one": 0.27, "columns_at_the_top": {"under a fifth of the way": 10, "on their way": 1, "over four fifths of the way": 13}}, "top": {"r²SCAN+rVV10": {"a_A": 3.215, "c_A": 5.287, "c_over_a": 1.645, "mean_u": 0.5171, "least_and_most_buckling_of_a_column_A": [-0.68, 0.68], "volume_per_cation_site_A3": 23.66, "by_element": {"Zn": {"coordination": 3.9, "bond_A": 1.958, "bader_charge_e": 1.27}, "Mg": {"coordination": 4.0, "bond_A": 1.949, "bader_charge_e": 1.73}, "O": {"coordination": 3.9, "bond_A": 1.954, "bader_charge_e": -1.5}}, "mean_stress_in_the_plane_GPa": -3.2}, "gap_eV": {"r²SCAN+rVV10": 2.39, "HSE06": 3.7}}}, "changes": {"from": "ZnO with Mg on 50% of the cation sites, as a (0001) film at 0% biaxial strain", "the barrier to uniform reversal by the layered hexagonal structure, in meV per formula unit": {"r²SCAN+rVV10": 62.8, "r²SCAN": 60.6, "PBEsol": 57.7, "LDA": 63.4, "HSE06": 61.0, "methods_agree_on_the_sign": "yes"}, "the barrier on the lowest free path found, in meV per formula unit": {"r²SCAN+rVV10": 3.9, "r²SCAN": 3.4, "PBEsol": 3.2, "LDA": 3.9, "HSE06": 2.6, "methods_agree_on_the_sign": "yes"}, "the polarisation that reverses by the layered hexagonal structure, in μC/cm²": {"r²SCAN+rVV10": 4.7, "r²SCAN": 4.5, "PBEsol": 4.5, "LDA": 4.8, "methods_agree_on_the_sign": "yes"}}, "r²SCAN+rVV10_structure_at_the_top_by_the_layered_hexagonal_structure": {"cell_A": [[9.644, 0.0, 0.0], [0.0, 11.136, 0.0], [0.0, 0.0, 9.3]], "fractional_positions": {"Zn": "0.9988 0.9993 0.9715; 0.1677 0.2496 0.9720; 0.9994 0.9990 0.4714; 0.1657 0.2502 0.4687; 0.9982 0.1673 0.7205; 0.1679 0.4156 0.7212; 0.0016 0.6644 0.2166; 0.9999 0.4984 0.4695; 0.0014 0.6640 0.7270; 0.3336 0.1697 0.2186; 0.5018 0.4171 0.2178; 0.5009 0.2513 0.4699; 0.4988 0.9173 0.2175; 0.4987 0.9173 0.7221; 0.8311 0.2490 0.9739; 0.6665 0.9980 0.4695; 0.8307 0.2490 0.4609; 0.6654 0.1657 0.7190; 0.8325 0.4159 0.7205; 0.6665 0.5024 0.9710; 0.8336 0.9162 0.2199; 0.6666 0.5022 0.4669; 0.8353 0.7486 0.4711; 0.6692 0.6680 0.7203", "Mg": "0.9983 0.1659 0.2210; 0.1676 0.4153 0.2190; 0.0006 0.4975 0.9746; 0.1662 0.7501 0.9709; 0.1655 0.9173 0.2231; 0.1656 0.7491 0.4708; 0.1647 0.9177 0.7189; 0.3331 0.0017 0.9681; 0.5012 0.2522 0.9644; 0.3339 0.0029 0.4726; 0.3339 0.1682 0.7214; 0.5027 0.4177 0.7205; 0.3342 0.5003 0.9693; 0.4997 0.7503 0.9719; 0.3331 0.6661 0.2224; 0.3342 0.4993 0.4705; 0.5005 0.7515 0.4674; 0.3326 0.6668 0.7177; 0.6665 0.9987 0.9692; 0.6658 0.1658 0.2133; 0.8319 0.4161 0.2185; 0.8361 0.7488 0.9709; 0.6675 0.6683 0.2184; 0.8337 0.9169 0.7255", "O": "0.9984 0.9984 0.2244; 0.1668 0.2479 0.2241; 0.9988 0.1659 0.4566; 0.1667 0.4179 0.4534; 0.0004 0.0022 0.7188; 0.1638 0.2505 0.7167; 0.9997 0.1669 0.9849; 0.1700 0.4159 0.9869; 0.9996 0.4986 0.2062; 0.1677 0.7504 0.2248; 0.9998 0.6643 0.4760; 0.1682 0.9163 0.4677; 0.0005 0.4958 0.7381; 0.1669 0.7515 0.7171; 0.0029 0.6648 0.9679; 0.1677 0.9168 0.9743; 0.3320 0.0032 0.2242; 0.4985 0.2519 0.2013; 0.3349 0.1694 0.4892; 0.5008 0.4162 0.4890; 0.3310 0.9998 0.7168; 0.5028 0.2504 0.7331; 0.3338 0.1671 0.9510; 0.5006 0.4198 0.9494; 0.3359 0.4999 0.2239; 0.4978 0.7504 0.2225; 0.3339 0.6666 0.4723; 0.4993 0.9179 0.4704; 0.3321 0.5002 0.7160; 0.5013 0.7486 0.7168; 0.3330 0.6669 0.9679; 0.4974 0.9163 0.9693; 0.6677 0.9974 0.2055; 0.8321 0.2499 0.2233; 0.6629 0.1638 0.4476; 0.8336 0.4169 0.4584; 0.6657 0.0008 0.7334; 0.8312 0.2496 0.7114; 0.6657 0.1655 0.9846; 0.8312 0.4158 0.9806; 0.6654 0.5006 0.2248; 0.8365 0.7509 0.2075; 0.6678 0.6698 0.4510; 0.8318 0.9149 0.4929; 0.6700 0.5029 0.7131; 0.8346 0.7487 0.7347; 0.6663 0.6687 0.9877; 0.8337 0.9158 0.9526"}}, "run_times": ["one route's r²SCAN+rVV10 relaxations and elastic bands in our DFT code, with starts and steps from PET-MAD (96 atoms): 657 s on 8 vCPUs (Intel Xeon).", "a search for paths with PET-MAD, and its r²SCAN+rVV10 saddles in our DFT code, 2 runs (96 atoms): 2,099 to 2,803 s each on 16 vCPUs (AMD EPYC).", "r²SCAN+rVV10 single points in our DFT code, with a search for lower electronic states and Bader charges (96 atoms): 165 s on 16 vCPUs (AMD EPYC).", "the phases, bands and saddle relaxed again in r²SCAN, in our DFT code, with steps from PET-MAD (96 atoms): 390 s on 8 vCPUs (AMD EPYC).", "r²SCAN single points in our DFT code, with a search for lower electronic states (96 atoms): 63 s on 16 vCPUs (Intel Xeon).", "the phases, bands and saddle relaxed again in PBEsol, in our DFT code, with steps from PET-MAD (96 atoms): 294 s on 8 vCPUs (AMD EPYC).", "PBEsol single points in our DFT code, with a search for lower electronic states (96 atoms): 111 s on 16 vCPUs (Intel Xeon).", "the phases, bands and saddle relaxed again in LDA, in our DFT code, with steps from PET-MAD (96 atoms): 458 s on 8 vCPUs (AMD EPYC).", "LDA single points in our DFT code, with a search for lower electronic states (96 atoms): 112 s on 16 vCPUs (Intel Xeon).", "HSE06 single points in our DFT code, with a search for lower electronic states (96 atoms): 28 s on one H100.", "r²SCAN+rVV10 single points in our DFT code, with a search for lower electronic states and Berry phases (96 atoms): 134 s on 16 vCPUs (AMD EPYC).", "r²SCAN single points in our DFT code, with a search for lower electronic states and Berry phases (96 atoms): 92 s on 16 vCPUs (AMD EPYC).", "PBEsol single points in our DFT code, with a search for lower electronic states and Berry phases (96 atoms): 229 s on 16 vCPUs (Intel Xeon).", "LDA single points in our DFT code, with a search for lower electronic states and Berry phases (96 atoms): 116 s on 16 vCPUs (AMD EPYC 9755)."]}